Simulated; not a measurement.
{"formula": "MgZn3Se4", "space_group": "I-42m", "property": "electric field gradients and quadrupole couplings", "method": {"name": "r²SCAN", "program": "dft", "known_error": "In our tests on 74 crystals, 83 quadrupole couplings of various elements lay typically 10% from the measured ones, and within 25% four times in five, though small ones can be far off."}, "notes": ["The gradients are for atoms at rest. Vzz is the tensor's principal value of largest size. A coupling is the size of eQVzz/h, for the isotope's tabulated quadrupole moment Q (Stone, IAEA, INDC(NDS)-0833, 2021). A site's number counts its element's sites in the structure's order.", "The remaining notes are on the crystal's structure and ground state.", "The gap in r²SCAN is typically 20 to 30% too narrow, by our tests."], "values": {"sites": {"Mg": {"Vzz_1e21_V_per_m2": 0.009, "asymmetry": 0.0, "isotope": "25Mg", "quadrupole_coupling_size_MHz": 0.042, "highest_NQR_line_MHz": 0.012}, "Zn1": {"Vzz_1e21_V_per_m2": -0.81, "asymmetry": 0.0, "Vzz_axis": "along c", "isotope": "67Zn", "quadrupole_coupling_size_MHz": 2.4, "highest_NQR_line_MHz": 0.721}, "Zn2": {"Vzz_1e21_V_per_m2": 0.45, "asymmetry": 0.0, "Vzz_axis": "along c", "isotope": "67Zn", "quadrupole_coupling_size_MHz": 1.34, "highest_NQR_line_MHz": 0.401}, "Se": {"Vzz_1e21_V_per_m2": -8.76, "asymmetry": 0.12}}}, "structure": {"cell": {"a": 5.739, "c": 11.464}, "sites": [["Mg", "2a", 0, 0, 0], ["Zn", "2b", 0, 0, 0.5], ["Zn", "4d", 0, 0.5, 0.25], ["Se", "8i", 0.2422, 0.2422, 0.3718]], "relaxed_in": "r²SCAN", "starting_structure": "a calculated one from the Alexandria database"}, "ground_state": {"method": "r²SCAN", "program": "dft", "energy_above_hull_meV_per_atom": 11, "magnetic_order": "none"}, "run_times": {"this_property": ["r²SCAN single point with electric field gradients (8 atoms, 200 k-points): 7 s on 4 vCPUs (AMD EPYC)."]}}